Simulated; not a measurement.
{"formula": "LaWBO6", "space_group": "P2_1", "property": "piezoelectric response", "method": {"name": "r²SCAN, from the Berry phases and stresses of strained cells, the Born charges and the vibrations at Γ, at 0 K", "program": "dft", "known_error": "In our tests of r²SCAN on three crystals like wurtzite, d₃₃ was 2 to 20% from the measured one, and a soft crystal's coefficients, or those whose electrons' and atoms' parts largely cancel, can be much further off."}, "notes": ["The coefficients are the independent ones of one domain, in Voigt's notation, with x along a and y in the plane of a and b. e is for a held strain, and d for a free crystal. Both change sign in the inverted crystal.", "The values leave out spin–orbit coupling.", "The remaining notes are on the crystal's structure and ground state.", "In a wide-gap oxide of Ti, V, Nb, Ta, Mo or W, the gap in r²SCAN is typically 0 to 15% below the measured edge of absorption, by our tests."], "values": {"largest_longitudinal_e_C_per_m2": 1.58, "largest_longitudinal_d_pC_per_N": 15.3, "largest_shear_d_pC_per_N": 18.3, "size_of_hydrostatic_d_pC_per_N": 5.2, "largest_longitudinal_g_mV_m_per_N": 109, "largest_thickness_coupling_k2_percent": 11.7, "largest_shear_thickness_coupling_k2_percent": 8.6, "largest_clamped_film_e31f_C_per_m2": 0.97, "largest_harvesting_figure_GPa": 7.1, "e_C_per_m2": {"e14": -0.1, "e16": -0.21, "e21": -0.06, "e22": -1.58, "e23": 0.18, "e25": 0.08, "e34": 0.0, "e36": 0.0}, "d_pC_per_N": {"d14": -4.5, "d16": -4.0, "d21": 3.7, "d22": -15.3, "d23": 6.5, "d25": -5.4, "d34": 0.2, "d36": 0.0}, "elastic_constants_GPa": {"C11": 179, "C12": 87.4, "C13": 87.9, "C22": 163, "C23": 78.9, "C33": 173, "C44": 29.0, "C55": 34.5, "C66": 60.9, "C15": -8.5, "C25": -14.9, "C35": 10.4, "C46": -8.0}}, "structure": {"cell": {"a": 6.033, "b": 4.103, "c": 9.465, "beta": 99.82}, "sites": [["La", "2a", 0.1425, 0, 0.1981], ["W", "2a", 0.2878, 0.9366, 0.6449], ["B", "2a", 0.3838, 0.4169, 0.0015], ["O", "2a", 0.0596, 0.0123, 0.7455], ["O", "2a", 0.1756, 0.5175, 0.0043], ["O", "2a", 0.2322, 0.0145, 0.4586], ["O", "2a", 0.2812, 0.5054, 0.6591], ["O", "2a", 0.4273, 0.5183, 0.2691], ["O", "2a", 0.436, 0.0917, 0.0331]], "relaxed_in": "r²SCAN", "starting_structure": "a calculated one from the Materials Project"}, "ground_state": {"method": "r²SCAN", "program": "dft", "energy_above_hull_meV_per_atom": 3, "magnetic_order": "none"}, "notes_on_the_results": {"notes": ["The longitudinal e is largest in size along b, at −1.58 C/m². Of that, +0.30 comes from the electrons with the atoms held, and −1.88 from the atoms' shifts, to which the vibration at 785 cm⁻¹ (94% O, by kinetic energy) gives −0.95.", "A plate's most nearly longitudinal thickness vibration has a coupling k² of up to 11.7%, with the plate's normal along b. Along it, the static permittivity with the cell held is 13.2, and the stiffness against stretching is 163 GPa. A shear thickness vibration's k² is up to 8.6%, with the normal along (x, y, z) = (−0.29, 0.80, 0.53). Its motion is along (x, y, z) = (−0.36, −0.58, 0.73), with an e of 0.61 C/m² in size and a stiffness at zero field of 34.2 GPa. The static permittivity along that normal is 13.1.", "In a film that its substrate holds in the plane, the transverse coefficient e₃₁,f, which is the charge on its faces for a stretch in the plane, is up to 0.97 C/m² in size, with the film's normal along b. With that normal, e₃₁,f is +0.97 C/m² for a stretch along (x, y, z) = (−0.34, 0.00, 0.94), against +0.76 for one across that. Of the +0.97, −0.37 comes from the electrons with the atoms held, and +1.34 from the atoms' shifts, to which the vibration at 785 cm⁻¹ (94% O, by kinetic energy) gives +0.68. The harvesting figure e₃₁,f²/ε is up to 7.1 GPa, with the normal along b, where the film's relative permittivity is 14.9.", "In size, the largest longitudinal d is 15.3 pC/N, along b. The largest voltage coefficient g of a plate with electrodes on its faces, which is d over the free crystal's permittivity, both along its normal, is 109 mV m/N, along b. The largest shear coefficient of any cut is 18.3 pC/N in size, with the field along (x, y, z) = (−0.32, 0.82, 0.48), and the shear in a plane that contains the field. The hydrostatic coefficient, which is the polarisation that an equal pressure on all sides gives, is 5.2 pC/N in size. For a field along the polar axis, in whichever sense gives the larger result, the least of the three principal strain coefficients is −8.1 pC/N."]}, "run_times": {"this_property": ["r²SCAN DFPT Γ-point phonons, permittivity and Born charges with their ground state (18 atoms, 48 k-points, further k-points of its own for the field's response): 65 s on 16 vCPUs (Intel Xeon).", "r²SCAN single point with Berry-phase polarisation, 9 runs (18 atoms, 72 k-points): 36 to 68 s each on 4 vCPUs (Intel Xeon), summing to 7.6 min.", "Together these used 48 vCPU-minutes."]}}